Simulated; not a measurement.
{"property": "adsorption energy", "adsorbate": "BCl3", "adsorbate_name": "boron trichloride", "adsorbate_formula": "BCl3", "surface": "bare IrO₂(110)", "series": ["Adsorption of BCl3 on the bare (110) faces of rutile oxides, changing the metal"], "definition": "The energy of the slab with one adsorbate, less those of the relaxed clean slab and the free adsorbate, so that a negative one means binding. It has no zero-point, thermal or spin–orbit term.", "method": "Plane-wave PAW DFT, with a dipole correction and Gaussian smearing of 0.2 eV, extrapolated to none. r²SCAN+rVV10 relaxed the slabs at a cutoff of 570 eV with a shifted 2×2 mesh, and their energies are single points with a Γ-centred 3×3 mesh. rev-vdW-DF2 and vdW-DF2 each relaxed the lowest structure and its references again, with no search of its own (so a looser form may be lower in it) and with the slab scaled to its own lattice, at 510 eV (570 for vdW-DF2). The free adsorbate is in a box, at Γ with 0.01 eV of smearing. The DFT code's cutoffs are the middle of a smooth edge, and its single points have its search for lower electronic states. The slab's runs have no spin.", "slab": "The slab was cut from the bulk crystal, with 3 trilayers. The lowest is held at the bulk's places. Its cell has 72 O and 36 Ir, and one adsorbate on one side, which is 0.83 per nm².", "search": "The learned potential PET-MAD with D3 and another learned potential proposed poses from 208 starts and 48 further moves. DFT took a few steps in 11 trials, and went on to relax 4. The search was for the whole molecule, and didn't look for its reactions, whose products may lie much lower. Starts were put in contact, so a barrier may lie between the gas and a structure here.", "known_errors": "Against 5 measured energies of small molecules on RuO₂, IrO₂ and TiN, r²SCAN+rVV10 failed our check. It missed them by 0.47 eV on average (41% of their mean), mostly binding too strongly. The other methods' errors in the energies were 31% in rev-vdW-DF2, 17% in vdW-DF2 and 36% in RPBE. None of those adsorbates had B or Cl. Against the RPA on its own structures, on Cu, Ru, Mo and TiN, r²SCAN+rVV10 bound molecules more strongly by 0.42 eV on average (44%, in 38 cases), and atoms and radicals by 0.45 eV (12%, in 17). rev-vdW-DF2 did so by 21% and 13%. In 70 random cases, two searches that were at least as thorough as this one differed by over 0.05 eV in five (by up to 1.2 eV, or about 50%), and in a sixth only one of them found a minimum with the molecule whole. So a lower structure is missed in a few per cent or more. In 25 cases, 1.3 to 2 times the area moved the energy by 0.02 eV on average (1%), and 0.19 at most. On ten metallic faces two more held layers moved CO's and O's energies by 0.06 eV on average (2%), and by 0.13 at most.", "notes": ["This thin slab shears by about 0.2 Å across its rows, which a thick one may not."], "adsorption_energy_eV": {"r²SCAN+rVV10": -2.37, "rev-vdW-DF2": -2.02, "vdW-DF2": -1.33}, "agreement": "The 3 functionals agree on the sign. They span 1.04 eV, or 44% of r²SCAN+rVV10's value.", "lower_product_from_another_start": {"about": "So in r²SCAN+rVV10 the whole adsorbate is at best metastable. The barrier to this wasn't calculated and may be high, and other products may lie lower.", "binding": "It is split into BCl2 (bonded to the surface's Ir and O) and Cl (bonded to the surface's Ir). Within the adsorbate 1 B–Cl bond opened.", "energy_from_the_same_zero_eV": {"r²SCAN+rVV10": -4.06, "rev-vdW-DF2": -3.56, "vdW-DF2": -3.19}}, "log10_of_the_desorption_rate_per_s": {"about": "Only an estimate, which takes the binding energy for the barrier. Its prefactor of 1e16 per second is assumed, and could be off by two or three powers of ten. Each 0.1 eV of error in the energy is about another, and r²SCAN+rVV10 mostly binds too strongly, so the true rate is probably higher, and may lie outside the range. A reaction may come first.", "150 °C": {"r²SCAN+rVV10": -12, "range_over_the_functionals": [-12, 0]}, "300 °C": {"r²SCAN+rVV10": -5, "range_over_the_functionals": [-5, 4]}}, "in_r²SCAN+rVV10": {"geometry": {"about": "A bond here is a distance within 0.4 Å of the sum of two covalent radii, or 0.3 Å with H.", "binding": "2 of its Cl are each bonded to 1 Ir of the surface; its B is bonded to 1 O of the surface.", "bonds_to_the_surface": {"adsorbate Cl (which had bonds to 1 B) to surface Ir (which had 5 O among its neighbours)": {"ang": [2.34, 2.34], "bond_index_ICOBI": [0.43, 0.43]}, "adsorbate B (which had bonds to 3 Cl) to surface O (which had bonds to 3 Ir)": {"ang": [1.52], "bond_index_ICOBI": [0.8]}}, "height_of_its_lowest_B_over_the_outermost_O_ang": 0.96, "its_most_changed_bonds_free_and_adsorbed_ang": {"B–Cl": [[1.739, 1.938], [1.739, 1.938], [1.739, 1.755]]}, "angles_free_and_adsorbed_deg": {"at its bonded B": [[120.0, 120.0, 120.0], [106.0, 109.8, 109.8]]}, "largest_move_in_the_slab_but_for_H_ang": {"O": 0.56}, "shortest_distance_to_its_periodic_images_ang": 8.91}, "parts_of_the_energy_eV": {"straining_the_slab": 0.9, "straining_the_adsorbate": 1.96, "joining_the_two_in_those_shapes": -5.23}, "rVV10's_term_within_the_whole_eV": -0.54, "bader_charges_e": {"net_on_the_adsorbate's_atoms": 0.45, "at_its_closest_bonds_before_and_after": {"adsorbate Cl (which had bonds to 1 B)": [-0.71, -0.5], "surface Ir (which had 5 O among its neighbours)": [1.64, 1.61], "adsorbate B (which had bonds to 3 Cl)": [2.12, 2.14], "surface O (which had bonds to 3 Ir)": [-0.93, -1.25]}}, "dipole_of_the_free_adsorbate_debye": 0.0, "work_function_clean_and_covered_eV": [6.08, 5.95], "d_band_centre_of_the_clean_site_from_the_fermi_level_eV": {"Ir": -1.92}, "vibrations": {"about": "Harmonic and unscaled. The slab is fixed but for atoms bonded to the adsorbate (unless 6.5 or more times as heavy as their partner), so some modes are partly the slab's. The zero-point change is with all of it fixed. The adsorbed list has only modes with over 12% of their kinetic energy on the adsorbate. Modes against the surface are rough, and those under 100 cm⁻¹ aren't listed.", "free_per_cm": [956, 953, 471, 455, 254, 254], "adsorbed_per_cm": [893, 709, 588, 560, 507, 490, 328, 305, 303, 270, 263, 236, 223, 211, 184, 170, 151, 108, 108], "change_of_zero_point_energy_on_adsorption_eV": 0.04}, "structure": {"about": "In Å, from the slab's nearest atom, with z along the outward normal.", "cell_ang": [[11.395, 0.0, 0.0], [-4.374, 10.522, 0.0], [0.0, 0.0, 30.0]], "adsorbate": ["B -0.13 -0.19 1.50", "Cl 0.57 0.85 2.73", "Cl 0.52 -2.00 1.73", "Cl -2.05 -0.28 1.73"], "nearest_atoms_of_the_slab": ["O 0.00 0.00 0.00", "Ir 0.64 -1.94 -0.61", "Ir -2.04 -0.16 -0.61", "O -0.18 2.64 0.55", "O 2.51 0.85 0.55", "Ir 1.11 1.67 -0.58", "O -1.36 -2.04 -0.70", "O -2.65 1.75 -0.54", "O 2.63 -1.78 -0.54", "O -4.00 -0.27 -0.77", "O 1.28 -3.80 -0.77", "O -3.75 -2.76 0.53", "O -1.11 -4.52 0.53"]}}, "as_the_other_functionals_relaxed_it": {"rev-vdW-DF2": {"lattice_longer_by_percent": 0.6, "bond_from_its_Cl_to_Ir_ang": 2.35}, "vdW-DF2": {"lattice_longer_by_percent": 3.3, "bond_from_its_Cl_to_Ir_ang": 2.43}}, "orbital_levels_from_the_vacuum_eV": {"about": "An empty level within 1.2 eV of the vacuum is left out.", "r²SCAN+rVV10": {"free_adsorbate": {"highest_filled": -8.0, "lowest_empty": -2.4}}}, "runs_below": "They are those on the slab with its adsorbate, and any that ran out of memory. The references' had like inputs, and are left out with their warnings. The first steps were stopped after six on purpose, which the DFT code can call a failure.", "run_times": ["relaxations with a learned potential, and not DFT (112 atoms): 21 s on one shared H100.", "search for poses with the learned potential PET-MAD-S 1.6.0 and D3 (112 atoms): 919 s on 16 vCPUs (AMD EPYC).", "r²SCAN+rVV10 first steps from several poses in the DFT code, 4 runs (112 atoms): 357 to 2,478 s each on 8 vCPUs (AMD EPYC, AMD EPYC 9755, Intel Xeon).", "r²SCAN+rVV10 relaxation, 4 runs (112 atoms): 291 to 595 s each on 8 vCPUs (AMD EPYC, AMD EPYC 9755).", "r²SCAN+rVV10 forces at displaced structures, for vibrations, in the DFT code (112 atoms): 8,820 s on 8 vCPUs (Intel Xeon).", "r²SCAN+rVV10 single point, 2 runs (112 atoms): 663 to 960 s each on 16 vCPUs (AMD EPYC 9755, Intel Xeon).", "rev-vdW-DF2 relaxation, 2 runs (112 atoms): 236 to 828 s each on 8 vCPUs (AMD EPYC, AMD EPYC 9755).", "rev-vdW-DF2 single point, 2 runs (112 atoms): 67 to 138 s each on 16 vCPUs (AMD EPYC, AMD EPYC 9755).", "vdW-DF2 relaxation, 2 runs (112 atoms): 279 to 520 s each on 8 vCPUs (AMD EPYC 9755, Intel Xeon).", "vdW-DF2 single point, 2 runs (112 atoms): 107 to 188 s each on 16 vCPUs (AMD EPYC 9755, Intel Xeon)."]}